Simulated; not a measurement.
{"fragment": "CH2", "formula": "CH2", "face": "η₂-CuAl(001)", "about": "Part of a network of reactions for the thermal atomic layer deposition of CuAl on itself. The slab was cut from the crystal at rev-vdW-DF2's lattice (a = 12.064, b = 4.085, c = 6.914 Å), and is 11.3 Å thick, with its lowest 70% of atoms held and Al and Cu outermost. That cell is monoclinic, with β = 124.9°. In rev-vdW-DF2 it had the lowest surface energy of 43 endings of 6 low-index faces that aren't polar, each in its smallest cell, at chemical potentials midway between those of the film's equilibria with its two neighbouring solids. In rev-vdW-DF2's tests of this slab with Cl, CO and an adatom, a finer k-mesh than the energies' moved an energy of adsorption by up to 0.02 eV (1.6%), a wider cell (where the site was the same) by 0.01 eV (1.1%), and more held layers by 0.05 eV (3.6%), where the percentages are of those energies' mean size. The film is taken to be this form of the crystal, though it may grow in another, or be amorphous.", "method": "Plane-wave PAW DFT. rev-vdW-DF2 made the structures and vibrations, from starts that learned potentials proposed, and r²SCAN+rVV10, optB88-vdW and RPBE are single points on those structures. optB88-vdW is close kin to rev-vdW-DF2, so their agreement shows little, and RPBE has no dispersion, so it binds large fragments too weakly. A star marks what is adsorbed. Each fragment is alone in its cell on a clean face, where a film that grows is crowded and rough. Energies are electronic, with no zero-point energy unless they say so. The slab is Al60Cu55, with its lowest 80 atoms held, in a cell of 1.23 nm² by 27.5 Å, with a dipole correction. Its k-mesh is 2×2 shifted for structures and 3×3 shifted for energies, which are extrapolated from a Gaussian smearing of 0.2 eV. Each energy had a search for lower electronic states. rev-vdW-DF2's also tested for a magnet, and the other methods have spin only where it found one. Free molecules and solids were relaxed in rev-vdW-DF2 too, in cells and meshes of their own, and each method has one cutoff for them and the slab. Atoms count as bonded within 1.22 times the sum of their covalent radii plus 0.1 Å, and hollows of different stacking aren't told apart. Wavenumbers are with the slab held still, so by the reduced mass the stretch of a bond to one of its atoms is too low, by up to about half where that atom is much the lighter.", "search": "The learned potential PET-MAD relaxed 32 starts, which were made by docking it at random sites. It then tried 16 changes to the lowest. Another learned potential relaxed 96 more starts. DFT relaxed 4 of the proposed structures.", "known_errors": ["Against 9 binding energies of H, O and small molecules on Ru, Rh and Ir, derived from measurements, the mean absolute error was 0.33 eV (29% of the mean size) in rev-vdW-DF2, 0.49 (43%) in r²SCAN+rVV10, 0.33 (29%) in optB88-vdW and 0.29 (25%) in RPBE. In rev-vdW-DF2, all of them were too strong. RPBE's error is mostly that of NH₃ and two alkanes, which it binds too weakly or not at all. In rev-vdW-DF2, 7 differences between them of over 0.2 eV (0.61 on average) were 25% off, and 100% had the right sign. So rev-vdW-DF2 missed our pass mark (0.2 eV and 25%, with differences under 50% off and 85% right in sign). Trends between faces are barely tested. No measured case had a halogen, a precursor or a large ligand, or was on Mo or a compound.", "A random 75 early fragments were searched again, about three times as hard and from another seed. In rev-vdW-DF2 that found a state over 0.1 eV lower (3% of a mean formation energy) in 6 of them, by at most 0.8 eV. The larger ones among them had had about 50 to 65 starts on PET-MAD, where later ones have 112."], "formation_energy_eV": {"reaction": "CH4(g) → CH2* + H2(g)", "rev-vdW-DF2": 0.68, "r²SCAN+rVV10": 0.88, "optB88-vdW": 0.55, "RPBE": 1.0, "range": "0.45 eV, 58% of their mean size (0.33 eV without RPBE)", "signs": "agree"}, "in_rev-vdW-DF2": {"bonded": "C to 2 Al", "bonds_to_the_slab_Å": {"C1–Al(s)": [2.03, 2.03]}, "own_bonds_Å": {"C1–H2": 1.11, "C1–H3": 1.1}, "bader_charge_e": -1.34, "bader_charges_e": {"C1": -1.32, "H2": -0.01, "H3": -0.01}, "work_function_eV": {"clean": 4.09, "with_it": 4.26}, "largest_move_of_a_slab_atom_Å": 0.65, "wavenumbers_cm-1": "164 424 455 531 757 790 1297 2903 2972", "poses_and_their_eV_above_it_on_the_structures_mesh": [["C to 2 Al", 0.0], ["C to 1 Al and 1 Cu", 0.54], ["C to 2 Al and 1 Cu", 0.59], ["C to 2 Al", 0.64]], "structure_Å": "C1 0.00 0.00 1.63; H2 -0.33 0.86 2.24; H3 0.31 -0.82 2.31; Al(s) 1.39 0.62 0.29; Al(s) -1.41 -0.67 0.33"}, "run_times": ["a search for a fragment's poses with the learned potential PET-MAD (118 atoms): 173 s on 16 vCPUs (AMD EPYC).", "relaxations with a learned potential, and not DFT (118 atoms): 10 s on one shared H100.", "rev-vdW-DF2 relaxation of a slab, 5 runs (115 to 118 atoms): 104 to 194 s each on 16 vCPUs (AMD EPYC, Intel Xeon).", "rev-vdW-DF2 single point on a slab, with a search for lower electronic states, 3 runs (115 to 118 atoms): 61 to 762 s each on 16 vCPUs (Intel Xeon).", "r²SCAN+rVV10 single point on a slab, with a search for lower electronic states, 2 runs (115 to 118 atoms): 171 to 188 s each on 16 vCPUs (AMD EPYC).", "optB88-vdW single point on a slab, with a search for lower electronic states, 2 runs (115 to 118 atoms): 61 to 266 s each on 16 vCPUs (AMD EPYC, Intel Xeon).", "RPBE single point on a slab, with a search for lower electronic states, 2 runs (115 to 118 atoms): 43 to 68 s each on 16 vCPUs (AMD EPYC).", "rev-vdW-DF2 force constants of an adsorbate by finite differences in the DFT code (118 atoms): 762 s on 16 vCPUs (Intel Xeon)."]}